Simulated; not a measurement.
{"material": "amorphous SiO₂/largely crystalline HfO₂ with an oxide layer of 75% Lu and 25% Rb", "family": "dipole layers between amorphous silica and largely crystalline hafnia", "design": {"dopant": "Rb", "codopant": "Lu", "share": 75}, "added_cations_1e14_per_cm2": {"Lu": 5.44, "Rb": 1.81}, "method": "Learned potentials made this structure. NEP89 quenched the two films, and PET-MAD relaxed them, and then, with every mass set to 25 u, melted the middle of the stack at 5000 K, held it at 3200 K for 4.5 ps, cooled it to 1400 K in 9 ps and then to 100 K, and relaxed it. r²SCAN at 500 eV (PAW, Γ point, dipole correction) then relaxed it for up to 12 steps, towards 0.12 eV/Å. Atoms tagged 0 stayed where the potentials put them, and those tagged 2 moved as one body. The undoped stacks' and crystalline oxides' values were calculated beforehand in the DFT code, with the same PAW files. A threshold shift is the vacuum step of a blank, which is the same stack with a layer of HfO₂, less this stack's.", "check_against_measurements": "This method missed its check: for six elements, differences between mean shifts were 0.32 V off, where 0.25 was allowed and predicting no change gives 0.44. That supports a large change's direction, and not its size. The other quantities are unchecked. No measured shift was compared for Lu. No measured shift was compared for Rb.", "limits": "There is no silicon channel, gate metal or fixed charge, and the layer was put at the interface by hand. The potentials have no explicit long-range electrostatics. PET-MAD's energies favour large dipoles more than r²SCAN's do, so it probably exaggerates differences between layers. The slab's free faces can set its gap. The melt's height is fixed by an assumed volume for each oxide, which the added thickness mostly repeats.", "note": "This is one small glass. Its step scatters from glass to glass by 0.6 to 1.2 V, depending on the layer, so only the mean of many is a prediction. A state's shares are as the DFT code divides it among the atoms, and another division would give other shares.", "zero_of_the_shifts": "The blank only adds HfO₂ to HfO₂, which should shift nothing, yet its vacuum step lies 0.26 ± 0.05 V from that of the stack with no layer, for an unknown cause. So the zero of these shifts is unsure by about that much, and those from the blank were mostly more negative than the measured ones.", "threshold_shift_of_all_cells_V": {"mean": -0.663, "standard_error": 0.092, "cells": 127, "mean_from_the_stack_with_no_layer": -0.401}, "r2SCAN": {"vacuum_step_hafnia_less_silica_eV": 0.571, "slab_gap_eV": 3.233, "highest_filled_state_shares": {"Si": 0.0, "O": 0.96, "Hf": 0.04, "Rb": 0.0, "Lu": 0.0}, "lowest_empty_state_shares": {"Si": 0.29, "O": 0.67, "Hf": 0.0, "Rb": 0.02, "Lu": 0.02}, "threshold_shift_V": -2.593, "largest_force_left_eV_per_angstrom": 0.08, "dopants": {"Lu": {"effective_coordination_number": 5.18, "oxygen_bond_angstrom": 2.185, "share_of_its_oxygens_on_Si": 0.64, "share_of_its_oxygens_on_Hf": 0.5}, "Rb": {"effective_coordination_number": 6.97, "oxygen_bond_angstrom": 2.917, "share_of_its_oxygens_on_Si": 1.0, "share_of_its_oxygens_on_Hf": 0.0}}, "Si_O_Si_bridges": 39, "oxygens_on_one_Si": 18, "O_O_bonds": 0}, "structure_from_the_learned_potentials": {"cell_angstrom": [10.5, 10.5, 29.0], "elements": "Si O Si O Si O Si Si O O O Si O Si O O O Si O O O O Si O Si O O O O Si O O O O O O Si Si Si Si Si O O O O O Si O O O O O O O O O Si O O O Si Si O O O Si O Si O O Si Si O O Hf Hf O O Hf O Hf O O O O Hf Hf O Hf O Hf O O Hf O O O O O Hf O Hf O O O O Hf O O O O Hf O O Hf O O Hf Hf O O Hf O Hf Hf O Hf O O O Hf O O O Hf O O O O O O Hf Hf O Rb Lu Lu Lu O O Lu Rb O O O O Lu O Lu O O O", "tags": "010100001111110111111101100110010010111010000111100000100001010011010010121221122121122112221112211121211111221211112211122212121221221222121222111111111111111111", "positions_angstrom": [[3.743, 9.258, 7.124], [5.416, 3.336, 10.79], [0.996, 9.025, 6.283], [5.554, 7.044, 14.217], [5.669, 6.847, 7.29], [3.729, 0.395, 7.338], [1.188, 6.043, 5.964], [9.689, 3.949, 5.732], [10.404, 7.493, 17.877], [4.016, 9.267, 11.662], [3.532, 2.352, 14.195], [8.65, 0.316, 8.842], [1.148, 7.46, 9.935], [1.449, 4.077, 10.739], [6.398, 7.084, 8.716], [7.765, 7.362, 10.839], [0.421, 9.246, 15.869], [4.381, 5.896, 14.034], [0.369, 4.384, 9.574], [9.02, 0.5, 10.368], [4.759, 4.975, 12.724], [0.833, 2.941, 11.632], [3.985, 4.706, 6.085], [10.362, 6.286, 15.306], [8.82, 5.811, 14.905], [5.349, 4.508, 5.159], [6.988, 3.467, 6.993], [8.912, 4.211, 14.593], [2.108, 0.56, 12.374], [10.188, 5.199, 8.398], [9.614, 4.097, 7.359], [0.667, 7.917, 12.442], [8.946, 6.193, 8.682], [3.477, 3.138, 6.323], [1.756, 5.509, 11.478], [4.702, 2.614, 8.405], [5.935, 4.003, 12.189], [8.273, 6.191, 11.924], [4.188, 2.679, 9.949], [4.295, 1.884, 7.02], [5.103, 1.854, 14.216], [2.595, 9.152, 5.975], [4.532, 5.652, 7.335], [8.241, 4.316, 5.027], [0.747, 9.041, 7.894], [2.891, 3.636, 10.069], [0.694, 6.761, 11.375], [8.316, 9.069, 8.735], [9.772, 5.953, 11.364], [8.18, 1.117, 5.988], [0.695, 7.567, 5.616], [9.844, 1.242, 7.998], [0.072, 10.287, 5.795], [0.232, 5.026, 5.146], [1.808, 10.043, 10.156], [2.716, 5.594, 5.56], [6.854, 4.629, 5.841], [5.634, 1.477, 6.208], [7.288, 1.22, 8.399], [3.906, 1.171, 10.496], [9.772, 1.103, 6.346], [10.466, 9.094, 17.412], [5.046, 8.304, 6.788], [3.22, 8.6, 8.518], [7.26, 4.89, 11.82], [7.96, 7.473, 9.194], [6.85, 6.189, 6.351], [1.702, 8.758, 9.157], [0.929, 5.877, 7.574], [10.278, 2.436, 5.548], [3.048, 10.461, 11.228], [7.044, 1.832, 6.903], [7.871, 1.648, 16.19], [3.067, 3.129, 21.96], [8.958, 3.219, 19.748], [1.818, 6.621, 23.547], [5.921, 4.876, 23.971], [9.69, 8.496, 20.351], [2.613, 10.074, 19.953], [0.672, 4.872, 23.973], [1.819, 3.124, 23.547], [8.39, 6.591, 13.48], [8.316, 3.123, 21.961], [6.61, 0.264, 18.66], [0.307, 1.926, 15.896], [9.73, 8.371, 22.443], [7.068, 3.124, 23.547], [1.849, 8.082, 20.018], [3.434, 2.908, 19.737], [0.674, 8.372, 23.967], [4.481, 8.376, 22.442], [5.595, 10.125, 22.157], [9.779, 5.048, 20.289], [3.53, 3.156, 16.326], [3.825, 10.115, 18.42], [0.673, 1.374, 23.97], [8.315, 6.627, 21.96], [9.193, 9.913, 17.916], [2.641, 1.225, 16.46], [5.472, 8.911, 18.595], [3.114, 4.877, 23.919], [0.188, 6.868, 19.804], [0.344, 6.62, 22.157], [4.283, 1.273, 20.39], [7.137, 8.378, 19.446], [10.132, 3.104, 18.206], [8.311, 9.924, 19.726], [2.311, 7.267, 16.385], [0.346, 3.124, 22.157], [3.065, 10.123, 21.959], [4.088, 4.801, 20.305], [9.731, 4.872, 22.444], [4.333, 8.481, 20.319], [7.332, 3.253, 18.737], [1.001, 1.739, 17.862], [7.776, 6.177, 16.05], [8.365, 1.377, 23.918], [1.817, 10.122, 23.544], [6.47, 1.937, 17.592], [2.026, 4.399, 15.786], [5.082, 8.728, 16.488], [9.731, 1.374, 22.443], [5.923, 1.374, 23.972], [7.067, 6.625, 23.546], [1.204, 5.77, 16.848], [3.115, 8.374, 23.917], [3.428, 6.633, 19.77], [3.115, 1.376, 23.912], [1.799, 1.443, 19.763], [8.362, 4.875, 23.915], [4.481, 4.875, 22.444], [2.294, 3.255, 18.049], [8.366, 8.374, 23.919], [8.315, 10.125, 21.962], [9.171, 2.289, 14.95], [5.594, 3.124, 22.158], [3.066, 6.624, 21.96], [5.924, 8.377, 23.97], [5.362, 0.332, 13.812], [0.342, 10.123, 22.157], [2.686, 9.556, 14.555], [4.483, 1.374, 22.441], [7.069, 10.124, 23.548], [5.594, 6.626, 22.156], [4.19, 6.587, 10.478], [5.782, 6.617, 16.371], [1.278, 7.808, 14.434], [0.165, 1.024, 11.568], [5.394, 2.218, 15.774], [4.548, 5.04, 15.43], [1.736, 1.044, 14.463], [6.526, 0.268, 11.342], [9.296, 1.303, 20.265], [4.704, 2.939, 18.057], [1.223, 9.955, 18.152], [3.127, 6.847, 13.691], [4.509, 8.897, 13.783], [1.75, 5.811, 18.854], [2.894, 9.406, 16.678], [6.132, 2.774, 13.239], [4.776, 6.896, 18.314], [10.01, 1.14, 13.508]]}, "structure_after_r2SCAN": {"cell_angstrom": [10.5, 10.5, 29.0], "elements": "Si O Si O Si O Si Si O O O Si O Si O O O Si O O O O Si O Si O O O O Si O O O O O O Si Si Si Si Si O O O O O Si O O O O O O O O O Si O O O Si Si O O O Si O Si O O Si Si O O Hf Hf O O Hf O Hf O O O O Hf Hf O Hf O Hf O O Hf O O O O O Hf O Hf O O O O Hf O O O O Hf O O Hf O O Hf Hf O O Hf O Hf Hf O Hf O O O Hf O O O Hf O O O O O O Hf Hf O Rb Lu Lu Lu O O Lu Rb O O O O Lu O Lu O O O", "tags": "010100001111110111111101100110010010111010000111100000100001010011010010121221122121122112221112211121211111221211112211122212121221221222121222111111111111111111", "positions_angstrom": [[3.743, 9.258, 7.124], [5.436, 3.507, 10.778], [0.996, 9.025, 6.283], [5.722, 7.251, 14.176], [5.669, 6.847, 7.29], [3.729, 0.395, 7.338], [1.188, 6.043, 5.964], [9.689, 3.949, 5.732], [10.605, 7.852, 17.917], [4.104, 9.485, 11.751], [3.656, 2.562, 14.189], [8.656, 0.31, 8.847], [1.166, 7.545, 9.962], [1.505, 4.177, 10.731], [6.398, 7.084, 8.716], [7.808, 7.451, 10.825], [0.606, 9.583, 15.893], [4.523, 6.132, 14.038], [0.374, 4.421, 9.59], [9.046, 0.494, 10.364], [4.838, 5.182, 12.724], [0.942, 3.032, 11.644], [3.985, 4.706, 6.085], [10.508, 6.592, 15.346], [8.983, 6.096, 14.929], [5.349, 4.508, 5.159], [6.988, 3.467, 6.993], [9.076, 4.501, 14.628], [2.052, 0.63, 12.401], [10.188, 5.199, 8.398], [9.614, 4.097, 7.359], [0.753, 8.009, 12.483], [8.946, 6.193, 8.682], [3.477, 3.138, 6.323], [1.807, 5.602, 11.478], [4.702, 2.614, 8.405], [5.984, 4.186, 12.177], [8.347, 6.326, 11.946], [4.207, 2.812, 9.954], [4.295, 1.884, 7.02], [5.229, 2.096, 14.264], [2.595, 9.152, 5.975], [4.532, 5.652, 7.335], [8.241, 4.316, 5.027], [0.747, 9.041, 7.894], [2.923, 3.787, 9.99], [0.75, 6.855, 11.418], [8.322, 9.082, 8.687], [9.829, 6.055, 11.363], [8.18, 1.117, 5.988], [0.695, 7.567, 5.616], [9.844, 1.242, 7.998], [0.072, 10.287, 5.795], [0.232, 5.026, 5.146], [1.893, 10.119, 10.138], [2.716, 5.594, 5.56], [6.854, 4.629, 5.841], [5.634, 1.477, 6.208], [7.288, 1.22, 8.399], [3.883, 1.345, 10.572], [9.772, 1.103, 6.346], [10.662, 9.45, 17.449], [5.046, 8.304, 6.788], [3.22, 8.6, 8.518], [7.338, 5.03, 11.825], [7.972, 7.49, 9.187], [6.85, 6.189, 6.351], [1.718, 8.823, 9.173], [0.929, 5.877, 7.574], [10.278, 2.436, 5.548], [3.06, 10.593, 11.277], [7.044, 1.832, 6.903], [8.017, 2.0, 16.277], [3.317, 3.543, 21.987], [9.159, 3.626, 19.781], [2.068, 7.035, 23.574], [6.171, 5.29, 23.998], [9.926, 8.909, 20.369], [2.866, 10.445, 19.984], [0.922, 5.286, 24.0], [2.069, 3.537, 23.574], [8.519, 6.8, 13.471], [8.566, 3.537, 21.988], [6.822, 0.631, 18.684], [0.458, 2.221, 15.924], [9.98, 8.785, 22.47], [7.318, 3.538, 23.574], [2.09, 8.471, 20.064], [3.628, 3.308, 19.766], [0.924, 8.786, 23.994], [4.731, 8.789, 22.469], [5.846, 10.539, 22.184], [10.022, 5.44, 20.307], [3.668, 3.468, 16.353], [4.07, 10.467, 18.424], [0.924, 1.788, 23.997], [8.565, 7.041, 21.987], [9.398, 10.287, 17.95], [2.788, 1.538, 16.499], [5.716, 9.272, 18.615], [3.365, 5.291, 23.946], [0.416, 7.268, 19.854], [0.594, 7.034, 22.184], [4.525, 1.7, 20.394], [7.336, 8.784, 19.553], [10.318, 3.485, 18.216], [8.531, 10.331, 19.774], [2.478, 7.569, 16.409], [0.596, 3.538, 22.184], [3.315, 10.537, 21.986], [4.318, 5.198, 20.326], [9.981, 5.286, 22.471], [4.581, 8.883, 20.335], [7.51, 3.604, 18.805], [1.164, 2.084, 17.915], [7.928, 6.484, 16.061], [8.616, 1.791, 23.945], [2.067, 10.536, 23.571], [6.621, 2.31, 17.658], [2.188, 4.73, 15.809], [5.258, 9.03, 16.404], [9.981, 1.788, 22.47], [6.173, 1.788, 23.999], [7.317, 7.038, 23.573], [1.384, 6.076, 16.919], [3.366, 8.788, 23.944], [3.66, 7.021, 19.812], [3.365, 1.79, 23.939], [2.03, 1.797, 19.782], [8.612, 5.289, 23.942], [4.731, 5.289, 22.47], [2.45, 3.612, 18.069], [8.616, 8.788, 23.946], [8.565, 10.539, 21.988], [9.306, 2.584, 15.021], [5.845, 3.538, 22.185], [3.316, 7.038, 21.987], [6.174, 8.791, 23.997], [5.544, 0.582, 13.874], [0.592, 10.537, 22.184], [2.864, 9.831, 14.596], [4.733, 1.788, 22.468], [7.319, 10.538, 23.575], [5.844, 7.04, 22.183], [4.22, 6.838, 10.619], [5.926, 6.912, 16.378], [1.448, 8.084, 14.468], [0.13, 1.157, 11.64], [5.526, 2.499, 15.804], [4.716, 5.295, 15.436], [1.857, 1.283, 14.511], [6.553, 0.564, 11.385], [9.538, 1.711, 20.272], [4.87, 3.35, 18.061], [1.429, 10.286, 18.188], [3.266, 7.083, 13.717], [4.71, 9.156, 13.921], [1.986, 6.19, 18.904], [3.082, 9.716, 16.727], [6.221, 2.989, 13.236], [4.998, 7.276, 18.332], [9.976, 1.39, 13.549]]}, "run_times": ["melt and quench of 2 cells with the learned potential PET-MAD, 64 runs (162 atoms): 2,003 to 5,338 s each on 4 vCPUs (AMD EPYC, Intel Xeon).", "r²SCAN relaxation, 128 runs (162 atoms): 145 to 901 s each on 16 vCPUs (AMD EPYC, Intel Xeon).", "HSE06 single point, 4 runs (162 atoms): 586 to 920 s each on 16 vCPUs (AMD EPYC, Intel Xeon)."]}